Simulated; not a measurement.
{"formula": "LuAl3C3", "space_group": "P6_3/mmc", "property": "lattice thermal conductivity", "of": {"temperature_K": 300}, "method": {"name": "harmonic phonons by finite displacements in r²SCAN", "program": "Our DFT code for the forces and phonopy 4.13 for the interpolation, with our own scripts for the force constants and sums", "known_error": "In our tests of r²SCAN, 11 of 136 crystals with a measured structure had an imaginary mode, and in 7 crystals whose lowest mode was at 20i to 73i cm⁻¹, VASP's lay within 9 cm⁻¹ of it."}, "caution": "Some of these results are doubtful; see the notes after them.", "values": {"conductivity_W_per_m_K": null}, "structure": {"cell": {"a": 3.388, "c": 17.041}, "sites": [["Lu", "2a", 0, 0, 0], ["Al", "2c", "1/3", "2/3", 0.25], ["Al", "4f", "1/3", "2/3", 0.6323], ["C", "2d", "1/3", "2/3", 0.75], ["C", "4f", "1/3", "2/3", 0.0906]], "relaxed_in": "r²SCAN", "starting_structure": "a calculated one from the Materials Project"}, "ground_state": {"method": "r²SCAN", "program": "our DFT code", "energy_above_hull_meV_per_atom": 0, "magnetic_order": "none"}, "notes_on_the_results": {"notes": ["No conductivity was calculated, since the Boltzmann equation needs every phonon to be real.", "There are imaginary modes at 2 of the 4 wavevectors that were calculated. The lowest calculated mode is 89i cm⁻¹ at M. It has 82% of its kinetic energy on Al and 11% on C, and moves the atoms mostly along c. Al moves furthest. So the crystal would distort at 0 K, unless zero-point motion prevents it. Heat can make such a structure stable, which harmonic phonons can't show.", "The remaining notes are on the crystal's structure and ground state.", "In r²SCAN, a gap as narrow as this crystal's is often half the real one, or less."]}, "run_times": {"this_property": ["Our DFT code, r²SCAN single point, 5 runs: from 18 s (14 atoms, 576 k-points) to 3.6 min (28 atoms, 288 k-points) on 4 vCPUs (Intel Xeon), summing to 11 min.", "Our DFT code, r²SCAN single point, 24 runs: from 17 s (14 atoms, 576 k-points) to 70 s (28 atoms, 288 k-points) on 16 vCPUs, summing to 15 min.", "Our DFT code, r²SCAN single point (28 atoms, 288 k-points): 4 s on one H100 GPU.", "Our DFT code, r²SCAN DFPT permittivity and Born charges with their ground state (14 atoms, 162 k-points, 507-point k-mesh for the density and further k-points of its own for the field's response): 91 s on 4 vCPUs (AMD EPYC 9R45).", "phonopy, phonon spectrum and thermal properties from given force constants (14 atoms): 7 s on 4 vCPUs (Intel Xeon).", "phonopy, phonon density of states from given force constants (14 atoms): 2 s on 4 vCPUs (AMD EPYC).", "Together these used 4.9 vCPU-hours and 4 s of an H100."]}}